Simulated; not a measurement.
{"material": "amorphous Si₅₇Ca₄₃ oxide", "family": "silicate glasses and oxynitrides", "design": {"base": "Si", "second": "Ca", "second_percent": 43, "third": null, "third_percent": 0, "fourth": null, "fourth_percent": 0, "nitrogen": 0}, "nominal_atomic_percent": {"Ca": 16.73, "O": 61.09, "Si": 22.18}, "method": "One cell of this glass, which learned potentials quenched from the melt and DFT then relaxed. One cell's values scatter about the glass's. Springs kept the hot anions from pairing. So fast a quench leaves more disorder than a real glass has, and the composition may really crystallise or unmix. VASP then calculated the cells in r²SCAN+rVV10 at one k-point, without spin. A cell counts as relaxed if no force is over 0.15 eV/Å. A learned potential proposes how the ions follow a strain or a field, and directions in which it slides are pinned. That can leave one cell's modulus a fifth too high. The moduli are Voigt's averages, an upper bound. Neighbours are counted within 1.32 times the cation's usual distance to its three nearest anions, and their means are over the cations. The mean bond length averages each kind of bond's median. The formation energy is from the elements' crystals and molecules, whose runs had their own cutoff and k-meshes, with no correction. The electrons' responses are plain r²SCAN's. The spectrum is of independent electrons on a finer mesh, with the empty bands raised by HSE06's shift. Tauc's line is fitted where α is 30,000 to 200,000 per cm, and no gap is given where it ends well below the cells' lowest transitions. The index is at 633 nm, from ε∞ in a finite field, with that spectrum's dispersion.", "check_against_measurements": {"summary": "Against measurements on dense films and bulk glasses of oxides and oxynitrides, this method's mean error, and its root-mean-square error in a change, were: density 1% low and 5% (45 cases); Young's modulus 18% low and 21% (29 cases); index 1% high and 3% (34 cases); dielectric constant κ 3% low and 37% (76 cases); Tauc gap 13% low and 23% (31 cases, and 1 with no value). Over amorphous materials of all sorts, they were 1% high and 2% for 50 bond lengths, and 1% high and 13% for 53 coordination numbers. No formation energy or thermal conductivity was compared.", "properties": {"density": {"bar": "met", "least_change_taken_as_resolved": "12%"}, "Young's modulus": {"bar": "missed, with an error in a change of 21% (23% among films), against a bar of 11% and 64% for predicting no change", "least_change_taken_as_resolved": "26%"}, "refractive index": {"bar": "missed, with an error in a change of 4.1% among films, against a bar of 3.5% and 19% for predicting no change", "least_change_taken_as_resolved": "7%"}, "dielectric constant κ": {"bar": "missed, with an error in a change of 37% (45% among films), against a bar of 15% and 90% for predicting no change", "least_change_taken_as_resolved": "57%"}, "Tauc gap": {"bar": "missed, with an error in a change of 23%, against a bar of 9% and 39% for predicting no change", "least_change_taken_as_resolved": "26%"}, "mean bond length": {"bar": "missed, with an error in a change of 2.7% among films, against a bar of 2% and 22% for predicting no change", "least_change_taken_as_resolved": "4%"}, "mean coordination number": {"bar": "missed, with an error in a change of 13% (15% among films), against a bar of 10% and 69% for predicting no change", "least_change_taken_as_resolved": "17%"}}}, "atoms_in_the_cell": {"Ca": 17, "O": 61, "Si": 22}, "density_g_per_cm3": 2.486, "youngs_modulus_gpa": 45.624, "mean_coordination": 4.59, "mean_bond_length_angstrom": 1.98, "formation_energy_ev_per_atom": -3.144, "static_dielectric_constant": 6.459, "refractive_index": 1.566, "tauc_gap_ev": 6.21, "bulk_modulus_gpa": 41.107, "shear_modulus_gpa": 17.347, "electronic_dielectric_constant": 2.414, "hse06_gap_between_levels_at_gamma_ev": 4.81, "failures": [], "structure_from_the_learned_potential": {"cubic_cell_side_angstrom": 11.518, "positions_angstrom": {"Ca": [[4.093, 0.161, 3.229], [5.935, 9.61, 9.571], [4.83, 3.273, 9.816], [8.811, 9.642, 0.624], [7.853, 3.314, 8.452], [6.395, 2.122, 1.689], [0.922, 2.825, 9.774], [10.628, 6.875, 0.235], [6.783, 7.42, 4.253], [10.879, 11.287, 7.42], [10.722, 9.46, 3.412], [1.727, 9.406, 5.87], [0.76, 5.354, 5.971], [5.455, 8.638, 1.372], [8.728, 3.923, 0.541], [5.466, 1.414, 6.782], [9.428, 6.279, 3.292]], "O": [[0.388, 3.117, 2.993], [11.273, 0.792, 9.445], [1.511, 5.174, 1.731], [1.416, 8.966, 3.651], [6.202, 8.682, 6.079], [1.19, 0.184, 6.2], [3.861, 2.829, 7.77], [6.157, 4.732, 8.835], [6.884, 11.223, 10.78], [9.014, 7.937, 4.809], [4.989, 7.086, 7.86], [8.555, 9.432, 7.05], [7.209, 8.424, 11.257], [7.233, 3.197, 6.327], [8.76, 2.202, 2.064], [3.751, 0.715, 5.412], [8.638, 6.054, 11.069], [5.961, 6.172, 11.325], [4.011, 9.474, 3.038], [10.672, 9.168, 10.951], [2.9, 2.73, 10.806], [4.179, 1.539, 1.395], [11.036, 0.675, 2.607], [9.77, 0.486, 0.277], [6.673, 4.291, 1.539], [11.471, 5.497, 3.953], [1.206, 7.32, 6.872], [6.227, 1.692, 8.878], [7.183, 7.123, 9.097], [7.586, 10.746, 5.053], [4.493, 7.01, 5.29], [1.85, 1.03, 3.742], [7.143, 2.425, 11.057], [3.15, 5.388, 3.745], [7.005, 5.861, 6.677], [7.03, 9.308, 2.853], [9.902, 8.062, 1.933], [4.111, 5.111, 1.282], [1.809, 9.405, 10.251], [1.51, 1.59, 1.168], [3.672, 9.161, 6.825], [5.36, 4.515, 5.043], [0.248, 7.304, 9.495], [1.345, 3.981, 7.899], [10.46, 4.985, 1.617], [2.885, 0.148, 11.023], [2.886, 7.386, 1.958], [2.013, 2.708, 5.776], [10.818, 9.56, 5.761], [6.377, 10.871, 7.508], [6.307, 0.398, 3.112], [7.825, 5.184, 4.385], [4.29, 9.429, 11.116], [8.828, 11.084, 2.611], [0.09, 9.354, 8.32], [10.24, 2.895, 10.584], [8.693, 1.102, 9.39], [3.07, 4.974, 6.276], [5.881, 6.701, 2.391], [10.161, 7.363, 7.207], [2.162, 9.821, 1.261]], "Si": [[7.351, 10.76, 3.418], [7.144, 1.111, 10.094], [2.848, 10.071, 11.307], [6.305, 6.147, 8.125], [0.194, 4.68, 2.586], [0.842, 1.63, 2.62], [9.57, 0.881, 1.891], [2.956, 1.542, 0.364], [7.32, 6.899, 10.735], [2.202, 1.13, 5.391], [2.589, 8.902, 2.565], [10.04, 1.307, 10.345], [5.719, 5.527, 1.318], [6.952, 4.59, 5.565], [2.946, 5.783, 2.174], [4.723, 8.055, 6.562], [9.617, 8.538, 6.151], [0.077, 7.709, 7.895], [0.319, 8.969, 9.932], [7.135, 9.997, 6.443], [4.059, 5.45, 5.076], [2.648, 3.544, 7.055]]}}, "structure_relaxed_by_dft": {"cubic_cell_side_angstrom": 11.496, "positions_angstrom": {"Ca": [[4.098, 0.161, 3.233], [5.926, 9.591, 9.563], [4.822, 3.295, 9.822], [8.778, 9.63, 0.62], [7.843, 3.299, 8.468], [6.387, 2.126, 1.695], [0.933, 2.803, 9.75], [10.612, 6.877, 0.224], [6.767, 7.391, 4.257], [10.854, 11.268, 7.382], [10.695, 9.435, 3.401], [1.728, 9.399, 5.858], [0.769, 5.346, 5.924], [5.446, 8.637, 1.384], [8.718, 3.921, 0.531], [5.442, 1.405, 6.794], [9.403, 6.27, 3.256]], "O": [[0.374, 3.112, 2.992], [11.248, 0.767, 9.419], [1.521, 5.141, 1.712], [1.402, 8.94, 3.649], [6.184, 8.672, 6.066], [1.186, 0.191, 6.187], [3.83, 2.822, 7.787], [6.161, 4.726, 8.812], [6.861, 11.199, 10.794], [8.991, 7.915, 4.792], [4.97, 7.073, 7.841], [8.539, 9.394, 7.05], [7.18, 8.415, 11.242], [7.248, 3.193, 6.334], [8.746, 2.209, 2.076], [3.755, 0.721, 5.407], [8.63, 6.055, 11.044], [5.954, 6.152, 11.295], [4.003, 9.456, 3.049], [10.624, 9.166, 10.911], [2.9, 2.736, 10.789], [4.178, 1.538, 1.401], [11.017, 0.665, 2.609], [9.748, 0.488, 0.28], [6.681, 4.289, 1.542], [11.454, 5.511, 3.919], [1.221, 7.301, 6.845], [6.195, 1.692, 8.882], [7.167, 7.127, 9.069], [7.582, 10.727, 5.057], [4.481, 7.0, 5.275], [1.857, 1.03, 3.733], [7.137, 2.428, 11.044], [3.145, 5.365, 3.739], [6.985, 5.868, 6.641], [7.02, 9.279, 2.861], [9.879, 8.053, 1.914], [4.113, 5.092, 1.272], [1.796, 9.395, 10.233], [1.502, 1.592, 1.16], [3.659, 9.163, 6.81], [5.358, 4.497, 5.032], [0.251, 7.294, 9.478], [1.307, 3.975, 7.874], [10.447, 4.978, 1.587], [2.885, 0.153, 11.0], [2.876, 7.368, 1.954], [2.017, 2.717, 5.753], [10.797, 9.531, 5.753], [6.366, 10.85, 7.516], [6.302, 0.397, 3.111], [7.826, 5.163, 4.363], [4.28, 9.402, 11.1], [8.81, 11.059, 2.608], [0.095, 9.335, 8.285], [10.212, 2.884, 10.537], [8.662, 1.082, 9.373], [3.076, 4.97, 6.283], [5.861, 6.696, 2.389], [10.148, 7.324, 7.188], [2.155, 9.806, 1.265]], "Si": [[7.345, 10.734, 3.423], [7.119, 1.104, 10.09], [2.838, 10.055, 11.287], [6.295, 6.143, 8.097], [0.198, 4.671, 2.564], [0.842, 1.625, 2.617], [9.551, 0.881, 1.894], [2.955, 1.545, 0.367], [7.307, 6.893, 10.707], [2.203, 1.136, 5.381], [2.581, 8.881, 2.568], [10.015, 1.289, 10.318], [5.718, 5.519, 1.316], [6.954, 4.574, 5.552], [2.947, 5.763, 2.165], [4.706, 8.048, 6.547], [9.597, 8.505, 6.14], [0.09, 7.684, 7.873], [0.308, 8.966, 9.905], [7.125, 9.976, 6.445], [4.055, 5.436, 5.07], [2.63, 3.543, 7.051]]}}, "run_times": ["melt and quench on the learned potential PET-MAD-S 1.6 (with VASP's single points, to correct its pressure), 6 runs (98 to 100 atoms): 4,605 to 5,032 s each on 4 vCPUs (AMD EPYC).", "r²SCAN+rVV10 relaxation in VASP, 6 runs (98 to 100 atoms): 314 to 1,142 s each on 16 vCPUs (AMD EPYC, Intel Xeon).", "r²SCAN response to a field in VASP, 4 runs (98 to 100 atoms): 1,218 to 1,735 s each on 16 vCPUs (AMD EPYC).", "r²SCAN response to a field in VASP (again, by damped steps, as the Born charges had missed their sum rule) (100 atoms): 3,008 s on 16 vCPUs (AMD EPYC).", "r²SCAN+rVV10 force constants in VASP, 4 runs (98 to 100 atoms): 497 to 695 s each on 16 vCPUs (AMD EPYC).", "r²SCAN+rVV10 elastic constants in VASP, 6 runs (98 to 100 atoms): 718 to 1,136 s each on 16 vCPUs (AMD EPYC, Intel Xeon).", "HSE06 levels in VASP, 4 runs (98 to 100 atoms): 160 to 271 s each on 16 vCPUs (AMD EPYC, Intel Xeon).", "r²SCAN optical spectrum in VASP, 4 runs (98 to 100 atoms): 500 to 655 s each on 16 vCPUs (AMD EPYC)."]}